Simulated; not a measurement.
{"formula": "Sr2Sb2O7", "space_group": "Imma", "property": "shifts of the vibrations at Γ with pressure", "method": {"name": "harmonic modes at Γ, from force constants by perturbation theory in r²SCAN, in cells with 2% less and more volume, with the shape and atoms relaxed", "program": "The DFT code, with our own scripts for the modes and their slopes", "known_error": "In our tests on 14 insulators without moments, half of 62 measured slopes, all under 10 cm⁻¹ per GPa, were met within 0.4, and nine in ten within 1.1."}, "notes": ["A Grüneisen parameter is −d ln ν/d ln V, and a slope is that times the frequency over the bulk modulus, both at zero pressure and 0 K.", "In our tests, two codes' Grüneisen parameters differed by up to 0.15 for lines above 170 cm⁻¹, and mostly by up to 0.4 for those from 90 to 150, and none under 90 was compared. For a line near 90 cm⁻¹ that pressure softens fast, they were −5.9 and −4.4.", "Polar modes are taken at their transverse frequencies.", "The values leave out spin–orbit coupling.", "The remaining notes are on the crystal's structure and ground state.", "The gap in r²SCAN is typically 20 to 30% too narrow, by our tests."], "values": {"highest_mode_slope_cm-1_per_GPa": 7.6, "highest_mode_gruneisen_parameter": 1.46, "least_gruneisen_parameter_of_modes_from_50_cm-1": 0.1, "modes": [{"frequency_cm-1": 60, "symmetry": "B1u", "allowed_in": "infrared", "gruneisen_parameter": 4.5, "slope_cm-1_per_GPa": 1.8, "kinetic_energy_and_motion": "Sr 89%"}, {"frequency_cm-1": 64, "symmetry": "B3u", "allowed_in": "infrared", "gruneisen_parameter": 5.0, "slope_cm-1_per_GPa": 2.1, "kinetic_energy_and_motion": "Sr 98%"}, {"frequency_cm-1": 89, "symmetry": "B2u", "allowed_in": "infrared", "gruneisen_parameter": 0.6, "slope_cm-1_per_GPa": 0.3, "kinetic_energy_and_motion": "Sr 86%"}, {"frequency_cm-1": 102, "symmetry": "Au", "allowed_in": "neither Raman nor infrared", "gruneisen_parameter": 1.4, "slope_cm-1_per_GPa": 1.0, "kinetic_energy_and_motion": "Sr 88%"}, {"frequency_cm-1": 113, "symmetry": "B1u", "allowed_in": "infrared", "gruneisen_parameter": 1.9, "slope_cm-1_per_GPa": 1.4, "kinetic_energy_and_motion": "Sr 72%, Sb 22%"}, {"frequency_cm-1": 114, "symmetry": "Au", "allowed_in": "neither Raman nor infrared", "gruneisen_parameter": 0.1, "slope_cm-1_per_GPa": 0.1, "kinetic_energy_and_motion": "Sb 45%, Sr 42%"}, {"frequency_cm-1": 116, "symmetry": "B2u", "allowed_in": "infrared", "gruneisen_parameter": 1.2, "slope_cm-1_per_GPa": 0.9, "kinetic_energy_and_motion": "Sb 47%, Sr 41%"}, {"frequency_cm-1": 119, "symmetry": "B3u", "allowed_in": "infrared", "gruneisen_parameter": 0.8, "slope_cm-1_per_GPa": 0.7, "kinetic_energy_and_motion": "Sr 70%, Sb 21%"}, {"frequency_cm-1": 134, "symmetry": "B2u", "allowed_in": "infrared", "gruneisen_parameter": 0.4, "slope_cm-1_per_GPa": 0.4, "kinetic_energy_and_motion": "Sr 49%, Sb 36%, O 15%"}, {"frequency_cm-1": 137, "symmetry": "B1u", "allowed_in": "infrared", "gruneisen_parameter": 0.2, "slope_cm-1_per_GPa": 0.2, "kinetic_energy_and_motion": "Sr 52%, Sb 30%, O 18%"}, {"frequency_cm-1": 148, "symmetry": "B3u", "allowed_in": "infrared", "gruneisen_parameter": 1.3, "slope_cm-1_per_GPa": 1.3, "kinetic_energy_and_motion": "Sr 58%, Sb 38%"}, {"frequency_cm-1": 161, "symmetry": "B1u", "allowed_in": "infrared", "gruneisen_parameter": 0.9, "slope_cm-1_per_GPa": 1.0, "kinetic_energy_and_motion": "Sr 46%, Sb 45%"}, {"frequency_cm-1": 165, "symmetry": "B1g", "allowed_in": "Raman", "gruneisen_parameter": 0.4, "slope_cm-1_per_GPa": 0.5, "kinetic_energy_and_motion": "O 100%"}, {"frequency_cm-1": 167, "symmetry": "B3u", "allowed_in": "infrared", "gruneisen_parameter": 1.1, "slope_cm-1_per_GPa": 1.2, "kinetic_energy_and_motion": "Sb 71%, Sr 18%"}, {"frequency_cm-1": 168, "symmetry": "Au", "allowed_in": "neither Raman nor infrared", "gruneisen_parameter": 1.3, "slope_cm-1_per_GPa": 1.4, "kinetic_energy_and_motion": "Sb 59%, Sr 37%"}, {"frequency_cm-1": 185, "symmetry": "B3g", "allowed_in": "Raman", "gruneisen_parameter": 0.86, "slope_cm-1_per_GPa": 1.1, "kinetic_energy_and_motion": "O 100%"}, {"frequency_cm-1": 197, "symmetry": "B1u", "allowed_in": "infrared", "gruneisen_parameter": 0.96, "slope_cm-1_per_GPa": 1.3, "kinetic_energy_and_motion": "Sb 48%, Sr 32%, O 20%"}, {"frequency_cm-1": 207, "symmetry": "B2u", "allowed_in": "infrared", "gruneisen_parameter": 1.65, "slope_cm-1_per_GPa": 2.3, "kinetic_energy_and_motion": "Sr 50%, O 36%"}, {"frequency_cm-1": 222, "symmetry": "B3u", "allowed_in": "infrared", "gruneisen_parameter": 0.95, "slope_cm-1_per_GPa": 1.4, "kinetic_energy_and_motion": "Sb 53%, O 35%"}, {"frequency_cm-1": 223, "symmetry": "B2u", "allowed_in": "infrared", "gruneisen_parameter": 1.59, "slope_cm-1_per_GPa": 2.4, "kinetic_energy_and_motion": "Sb 46%, O 43%"}, {"frequency_cm-1": 226, "symmetry": "Au", "allowed_in": "neither Raman nor infrared", "gruneisen_parameter": 1.8, "slope_cm-1_per_GPa": 2.7, "kinetic_energy_and_motion": "Sb 36%, O 35%, Sr 29%"}, {"frequency_cm-1": 229, "symmetry": "B1u", "allowed_in": "infrared", "gruneisen_parameter": 1.27, "slope_cm-1_per_GPa": 2.0, "kinetic_energy_and_motion": "Sr 50%, O 27%, Sb 23%"}, {"frequency_cm-1": 235, "symmetry": "B3g", "allowed_in": "Raman", "gruneisen_parameter": 1.16, "slope_cm-1_per_GPa": 1.8, "kinetic_energy_and_motion": "O 100%"}, {"frequency_cm-1": 284, "symmetry": "B2u", "allowed_in": "infrared", "gruneisen_parameter": 0.85, "slope_cm-1_per_GPa": 1.6, "kinetic_energy_and_motion": "O 79%"}, {"frequency_cm-1": 287, "symmetry": "B2g", "allowed_in": "Raman", "gruneisen_parameter": 0.96, "slope_cm-1_per_GPa": 1.9, "kinetic_energy_and_motion": "O 100%"}, {"frequency_cm-1": 288, "symmetry": "Au", "allowed_in": "neither Raman nor infrared", "gruneisen_parameter": 0.93, "slope_cm-1_per_GPa": 1.8, "kinetic_energy_and_motion": "O 89%"}, {"frequency_cm-1": 292, "symmetry": "B3u", "allowed_in": "infrared", "gruneisen_parameter": 1.07, "slope_cm-1_per_GPa": 2.1, "kinetic_energy_and_motion": "O 81%"}, {"frequency_cm-1": 294, "symmetry": "B1u", "allowed_in": "infrared", "gruneisen_parameter": 1.18, "slope_cm-1_per_GPa": 2.3, "kinetic_energy_and_motion": "Sb 74%, O 19%"}, {"frequency_cm-1": 301, "symmetry": "Ag", "allowed_in": "Raman", "gruneisen_parameter": 1.08, "slope_cm-1_per_GPa": 2.2, "kinetic_energy_and_motion": "O 100%"}, {"frequency_cm-1": 326, "symmetry": "Ag", "allowed_in": "Raman", "gruneisen_parameter": 1.14, "slope_cm-1_per_GPa": 2.5, "kinetic_energy_and_motion": "O 100%"}, {"frequency_cm-1": 327, "symmetry": "B1g", "allowed_in": "Raman", "gruneisen_parameter": 1.26, "slope_cm-1_per_GPa": 2.8, "kinetic_energy_and_motion": "O 100%"}, {"frequency_cm-1": 330, "symmetry": "B1u", "allowed_in": "infrared", "gruneisen_parameter": 1.26, "slope_cm-1_per_GPa": 2.8, "kinetic_energy_and_motion": "O 69%, Sb 21%"}, {"frequency_cm-1": 344, "symmetry": "B3u", "allowed_in": "infrared", "gruneisen_parameter": 1.1, "slope_cm-1_per_GPa": 2.5, "kinetic_energy_and_motion": "O 92%"}, {"frequency_cm-1": 347, "symmetry": "Au", "allowed_in": "neither Raman nor infrared", "gruneisen_parameter": 0.95, "slope_cm-1_per_GPa": 2.2, "kinetic_energy_and_motion": "O 98%"}, {"frequency_cm-1": 348, "symmetry": "B2u", "allowed_in": "infrared", "gruneisen_parameter": 1.17, "slope_cm-1_per_GPa": 2.7, "kinetic_energy_and_motion": "O 53%, Sb 32%"}, {"frequency_cm-1": 356, "symmetry": "B2g", "allowed_in": "Raman", "gruneisen_parameter": 1.26, "slope_cm-1_per_GPa": 3.0, "kinetic_energy_and_motion": "O 100%"}, {"frequency_cm-1": 376, "symmetry": "B3g", "allowed_in": "Raman", "gruneisen_parameter": 1.23, "slope_cm-1_per_GPa": 3.1, "kinetic_energy_and_motion": "O 100%"}, {"frequency_cm-1": 379, "symmetry": "B1u", "allowed_in": "infrared", "gruneisen_parameter": 1.28, "slope_cm-1_per_GPa": 3.2, "kinetic_energy_and_motion": "O 75%, Sb 19%"}, {"frequency_cm-1": 383, "symmetry": "B2u", "allowed_in": "infrared", "gruneisen_parameter": 1.22, "slope_cm-1_per_GPa": 3.1, "kinetic_energy_and_motion": "O 57%, Sb 41%"}, {"frequency_cm-1": 386, "symmetry": "B1g", "allowed_in": "Raman", "gruneisen_parameter": 1.09, "slope_cm-1_per_GPa": 2.8, "kinetic_energy_and_motion": "O 100%"}, {"frequency_cm-1": 410, "symmetry": "B3u", "allowed_in": "infrared", "gruneisen_parameter": 1.53, "slope_cm-1_per_GPa": 4.2, "kinetic_energy_and_motion": "O 57%, Sb 42%; stretches Sb–O"}, {"frequency_cm-1": 410, "symmetry": "B2u", "allowed_in": "infrared", "gruneisen_parameter": 0.83, "slope_cm-1_per_GPa": 2.3, "kinetic_energy_and_motion": "O 95%"}, {"frequency_cm-1": 416, "symmetry": "Au", "allowed_in": "neither Raman nor infrared", "gruneisen_parameter": 1.32, "slope_cm-1_per_GPa": 3.7, "kinetic_energy_and_motion": "O 60%, Sb 39%"}, {"frequency_cm-1": 442, "symmetry": "B2g", "allowed_in": "Raman", "gruneisen_parameter": 0.97, "slope_cm-1_per_GPa": 2.9, "kinetic_energy_and_motion": "O 100%"}, {"frequency_cm-1": 443, "symmetry": "B1u", "allowed_in": "infrared", "gruneisen_parameter": 0.74, "slope_cm-1_per_GPa": 2.2, "kinetic_energy_and_motion": "O 76%, Sb 22%"}, {"frequency_cm-1": 455, "symmetry": "Ag", "allowed_in": "Raman", "gruneisen_parameter": 1.02, "slope_cm-1_per_GPa": 3.1, "kinetic_energy_and_motion": "O 100%"}, {"frequency_cm-1": 457, "symmetry": "B1u", "allowed_in": "infrared", "gruneisen_parameter": 0.98, "slope_cm-1_per_GPa": 3.0, "kinetic_energy_and_motion": "O 75%, Sb 25%"}, {"frequency_cm-1": 463, "symmetry": "Ag", "allowed_in": "Raman", "gruneisen_parameter": 0.95, "slope_cm-1_per_GPa": 2.9, "kinetic_energy_and_motion": "O 100%"}, {"frequency_cm-1": 464, "symmetry": "B3g", "allowed_in": "Raman", "gruneisen_parameter": 1.03, "slope_cm-1_per_GPa": 3.2, "kinetic_energy_and_motion": "O 100%"}, {"frequency_cm-1": 556, "symmetry": "B2g", "allowed_in": "Raman", "gruneisen_parameter": 2.0, "slope_cm-1_per_GPa": 7.5, "kinetic_energy_and_motion": "O 100%; stretches Sb–O"}, {"frequency_cm-1": 567, "symmetry": "B1g", "allowed_in": "Raman", "gruneisen_parameter": 2.18, "slope_cm-1_per_GPa": 8.3, "kinetic_energy_and_motion": "O 100%; stretches Sb–O"}, {"frequency_cm-1": 586, "symmetry": "B3g", "allowed_in": "Raman", "gruneisen_parameter": 1.58, "slope_cm-1_per_GPa": 6.2, "kinetic_energy_and_motion": "O 100%; stretches Sb–O"}, {"frequency_cm-1": 622, "symmetry": "B2u", "allowed_in": "infrared", "gruneisen_parameter": 1.69, "slope_cm-1_per_GPa": 7.1, "kinetic_energy_and_motion": "O 90%; stretches Sb–O"}, {"frequency_cm-1": 637, "symmetry": "B3u", "allowed_in": "infrared", "gruneisen_parameter": 1.66, "slope_cm-1_per_GPa": 7.1, "kinetic_energy_and_motion": "O 94%; stretches Sb–O"}, {"frequency_cm-1": 647, "symmetry": "B1u", "allowed_in": "infrared", "gruneisen_parameter": 1.36, "slope_cm-1_per_GPa": 5.9, "kinetic_energy_and_motion": "O 89%; stretches Sb–O"}, {"frequency_cm-1": 649, "symmetry": "Ag", "allowed_in": "Raman", "gruneisen_parameter": 1.17, "slope_cm-1_per_GPa": 5.1, "kinetic_energy_and_motion": "O 100%; stretches Sb–O"}, {"frequency_cm-1": 661, "symmetry": "B2u", "allowed_in": "infrared", "gruneisen_parameter": 1.42, "slope_cm-1_per_GPa": 6.3, "kinetic_energy_and_motion": "O 90%; stretches Sb–O"}, {"frequency_cm-1": 675, "symmetry": "B1u", "allowed_in": "infrared", "gruneisen_parameter": 1.61, "slope_cm-1_per_GPa": 7.3, "kinetic_energy_and_motion": "O 93%; stretches Sb–O"}, {"frequency_cm-1": 687, "symmetry": "Au", "allowed_in": "neither Raman nor infrared", "gruneisen_parameter": 1.81, "slope_cm-1_per_GPa": 8.4, "kinetic_energy_and_motion": "O 95%; stretches Sb–O"}, {"frequency_cm-1": 724, "symmetry": "B3u", "allowed_in": "infrared", "gruneisen_parameter": 1.73, "slope_cm-1_per_GPa": 8.4, "kinetic_energy_and_motion": "O 96%; stretches Sb–O"}, {"frequency_cm-1": 753, "symmetry": "B3g", "allowed_in": "Raman", "gruneisen_parameter": 1.35, "slope_cm-1_per_GPa": 6.8, "kinetic_energy_and_motion": "O 100%; stretches Sb–O"}, {"frequency_cm-1": 770, "symmetry": "B2g", "allowed_in": "Raman", "gruneisen_parameter": 1.4, "slope_cm-1_per_GPa": 7.3, "kinetic_energy_and_motion": "O 100%; stretches Sb–O"}, {"frequency_cm-1": 776, "symmetry": "Ag", "allowed_in": "Raman", "gruneisen_parameter": 1.46, "slope_cm-1_per_GPa": 7.6, "kinetic_energy_and_motion": "O 100%; stretches Sb–O"}], "bulk_modulus_GPa": 149, "percent_change_of_axes_for_1_percent_of_volume": {"a": 0.31, "b": 0.33, "c": 0.37}}, "structure": {"cell": {"a": 7.483, "b": 10.4, "c": 7.713}, "sites": [["Sr", "4a", 0, 0, 0], ["Sr", "4c", 0.25, 0.25, 0.25], ["Sb", "4b", 0, 0, 0.5], ["Sb", "4d", 0.25, 0.25, 0.75], ["O", "4e", 0, 0.25, 0.8467], ["O", "8h", 0, 0.0913, 0.2819], ["O", "16j", 0.203, 0.1188, 0.5695]], "relaxed_in": "r²SCAN", "starting_structure": "a calculated one from the Materials Project"}, "ground_state": {"method": "r²SCAN", "program": "dft", "energy_above_hull_meV_per_atom": 0, "magnetic_order": "none"}, "notes_on_the_results": {"notes": ["A separate calculation of its harmonic spectrum, by frozen waves, found no imaginary mode at its own wavevectors."]}, "run_times": {"this_property": ["r²SCAN relaxation in a fixed cell, 6 runs (22 atoms, 5×5×5 k-mesh): from 10 s (2 steps) to 16 s (4 steps) on 16 vCPUs, summing to 76 s.", "r²SCAN DFPT Γ-point phonons with their ground state, 3 runs (22 atoms, 4×4×4 k-mesh): 50 to 60 s each on 16 vCPUs (AMD EPYC), summing to 2.8 min.", "Together these used 64 vCPU-minutes."]}}